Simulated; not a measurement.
{"formula": "In3SnI5", "space_group": "C2/c", "property": "Mössbauer parameters", "of": {"nucleus": "119Sn"}, "method": {"name": "r²SCAN+rVV10", "program": "dft", "known_error": "In our tests its isomer shifts missed 27 measured ones by 0.12 mm/s on average, and its splittings were typically a quarter off, and too large for tin(II)."}, "notes": ["The parameters are for atoms at rest. Velocities are for the γ ray of 23.87 keV. The splitting has the sign of eQVzz, for the excited level's tabulated quadrupole moment Q of −132 mb (Stone, IAEA, INDC(NDS)-0833, 2021).", "The isomer shift is against CaSnO₃ or SnO₂, from the density at the nucleus by a straight line that is fitted to the measured shifts of 27 sites. How well it ranks similar crystals hasn't been tested.", "Spin–orbit coupling is left out, which can move the gradients at and beside In, Sn and I. In our tests it moved some heavy elements' by next to nothing, and Bi's in Bi₂Se₃ by over half.", "Where the asymmetry is near 1, the signs and Vzz's axis say little.", "The remaining notes are on the crystal's structure and ground state.", "The gap of a halide in r²SCAN+rVV10 is typically 25 to 35% too narrow, by our tests."], "values": {"sites": {"Sn": {"isomer_shift_mm_per_s": 3.9, "quadrupole_splitting_mm_per_s": 0.16, "Vzz_1e21_V_per_m2": -1.74, "asymmetry": 0.81, "Vzz_axis": "at 45° to its shortest bond (to I)"}}}, "structure": {"cell": {"a": 12.469, "b": 12.498, "c": 17.581, "beta": 101.05}, "sites": [["In", "4e", 0, 0.0352, 0.25], ["In", "4e", 0, 0.7628, 0.25], ["In", "8f", 0.137, 0.3968, 0.2528], ["In", "8f", 0.1784, 0.3758, 0.5285], ["Sn", "8f", 0.1997, 0.1454, 0.0832], ["I", "8f", 0.0303, 0.2227, 0.3857], ["I", "8f", 0.0528, 0.4278, 0.9006], ["I", "8f", 0.1397, 0.0909, 0.6037], ["I", "8f", 0.209, 0.1089, 0.8926], ["I", "8f", 0.2438, 0.351, 0.7407]], "relaxed_in": "r²SCAN+rVV10", "starting_structure": "a calculated one from the Materials Project"}, "ground_state": {"method": "r²SCAN+rVV10", "program": "dft", "energy_above_hull_meV_per_atom": 8, "magnetic_order": "none"}, "notes_on_the_results": {"notes": ["By Löwdin's projections, Sn's valence shell holds 1.95 s and 1.68 p electrons, of which the p orbital along the axis of Vzz holds 0.57 electrons, and the two across it 0.55 each on average. These counts move charge from anions to cations, so they compare only between sites with like neighbours, and to about 0.03 electron. In our tests an imbalance of under 0.2 electron followed the gradient poorly. In a few test crystals an s electron was worth about +3.6 mm/s of shift, and a p electron −0.4."]}, "run_times": {"this_property": ["r²SCAN+rVV10 single point with electric field gradients (36 atoms, 30 k-points): 69 s on 16 vCPUs (Intel Xeon).", "r²SCAN+rVV10 single point (36 atoms, 30 k-points): 2.9 min on 16 vCPUs (Intel Xeon).", "Together these used 65 vCPU-minutes."]}}